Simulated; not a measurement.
{"formula": "NiRh2Pd", "space_group": "P4/mmm", "property": "magnetic ordering temperature, exchange couplings and magnons", "method": {"name": "r²SCAN linear response, with a classical Monte Carlo", "program": "The DFT code and UppASD 6.0.2"}, "notes": ["The spins are turned slightly, with all the electrons free to relax, and the energy is mapped on E = −Σ J e·e over pairs of unit vectors, so a positive J favours parallel spins.", "The Curie–Weiss temperature is much rougher than an ordering temperature, and can have the wrong sign where couplings compete.", "A coupling's neighbours are the number of such pairs that an atom of its first site has, on average.", "The remaining notes are on the crystal's structure and ground state.", "r²SCAN can give a metal moments that are too large, or that the real one lacks, and can choose the wrong order."], "caution": "Some of these results are doubtful; see the notes after them.", "values": {"curie_temperature_K": 882, "mean_field_temperature_K": 1210, "curie_weiss_temperature_K": 1200, "model_keeps_the_order": true, "magnon_bandwidth_meV": 1120, "spin_wave_stiffness_meV_Å2": 692, "exchange_stiffness_pJ_per_m": 18, "mean_spins_with_what_they_induce_μB": {"Ni": 1.04, "Rh": 1.0, "Pd": 0.39}, "chief_couplings": [{"pair": "Ni–Rh", "distance_Å": 2.58, "neighbours": 8, "J_meV": 30.5}, {"pair": "Ni–Rh", "distance_Å": 4.57, "neighbours": 16, "J_meV": 1.8}, {"pair": "Ni–Ni", "distance_Å": 2.67, "neighbours": 4, "J_meV": 17.4}, {"pair": "Rh–Rh", "distance_Å": 2.67, "neighbours": 4, "J_meV": 44.5}, {"pair": "Rh–Rh", "distance_Å": 3.54, "neighbours": 1, "J_meV": -2.0}, {"pair": "Rh–Rh", "distance_Å": 5.17, "neighbours": 4, "J_meV": -3.5}, {"pair": "Rh–Rh", "distance_Å": 5.33, "neighbours": 4, "J_meV": -7.3}, {"pair": "Pd–Pd", "distance_Å": 2.67, "neighbours": 4, "J_meV": 7.6}, {"pair": "Rh–Pd", "distance_Å": 2.77, "neighbours": 4, "J_meV": 14.3}]}, "structure": {"cell": {"a": 2.666, "c": 7.589}, "sites": [["Ni", "1a", 0, 0, 0], ["Rh", "2h", 0.5, 0.5, 0.233], ["Pd", "1b", 0, 0, 0.5]], "relaxed_in": "r²SCAN", "starting_structure": "a calculated one from the Alexandria database"}, "ground_state": {"method": "r²SCAN", "program": "dft", "energy_above_hull_meV_per_atom": 75, "magnetic_order": "ferromagnetic", "kind_of_order_is_decided_in_this_method": false}, "notes_on_the_results": {"notes": ["In this calculation it is a metal.", "All of one atom's couplings add up to: Ni +356, Rh +323, Pd +185 meV. The model fades them out between 12 and 24 Å, and each sum is of the faded ones, though the chief couplings are given whole.", "In the model this order is stable against every small turn, so no spiral, canting or other order lies lower.", "Moments this small change their size as they turn, which the model leaves out, so the temperatures may be wrong by a factor of two or more.", "The magnons are from linear spin-wave theory without anisotropy. The higher magnons would be broadened by the electrons' spin flips. The model holds these small moments at a fixed size, so its magnons may be far off.", "The response is on a k-mesh of 1,600 points, with a smearing of 0.1 eV.", "A metal's distant couplings converge slowly. In our test on 142 metals of up to 16 atoms, by the force theorem, a k-mesh 1.5 times as fine, with the couplings faded out by 36 Å, changed the mean-field temperature by a median 1%. It changed those stiffnesses and magnon speeds that we would give as values by a median 3%, and one in ten by over 14%, and it reversed the order's stability against small turns in 9 of the metals.", "The remaining notes are on the crystal's structure and ground state.", "The magnetic order is undecided, since the lowest states are too close to rank with confidence.", "The ground state leaves out spin–orbit coupling, which is strong on Rh, and can change or remove the moments, and with them the order and any gap."]}, "run_times": {"this_property": ["r²SCAN single point (4 atoms, 256 k-points, spin-polarised, light settings): 10 s on 4 vCPUs (Intel Xeon).", "r²SCAN single point with exchange couplings (4 atoms, 1,600 k-points, spin-polarised): 8.7 min on 4 vCPUs (Intel Xeon).", "UppASD, classical Heisenberg Monte Carlo temperature scan with the model's ground state and spin waves (4 spins and 8,504 couplings per cell, supercells of some thousands of spins): 16 min on 4 vCPUs (AMD EPYC).", "Together these used 1.7 vCPU-hours."]}}